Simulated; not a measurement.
{"formula": "LaNiC2", "space_group": "Amm2", "property": "vacancy", "of": {"defect": "Ni vacancy", "charge": 0}, "method": {"name": "r²SCAN supercell, relaxed in a fixed cell", "program": "dft", "known_error": "In 25 pure metals the vacancy's energy was 0.3 eV from the measured one on average and up to 1.1 eV off; no alloy or metallic compound was checked, and of magnetic compounds only two oxides, whose O vacancies were 0.3 and 0.9 eV too high."}, "notes": ["It is in a supercell of 64 atoms that repeats every 10.1 Å.", "In the compound the chemical potential of Ni is at most its element's, and wherever it is lower, the vacancy costs less by as much."], "structure": {"cell": {"a": 4.012, "b": 4.535, "c": 6.115}, "sites": [["La", "2a", 0, 0, 0], ["Ni", "2b", 0.5, 0, 0.389], ["C", "4e", 0.5, 0.1495, 0.6986]], "relaxed_in": "r²SCAN", "starting_structure": "a calculated one from the Materials Project"}, "values": {"formation_energy_with_its_atom_put_in_its_element_eV": 1.51, "the_same_with_no_atom_moved_eV": 2.1, "element_as": "ferromagnetic fcc Ni (space group Fm-3m)", "change_of_net_moment_muB": 0.0}, "ground_state": {"method": "r²SCAN", "program": "dft", "energy_above_hull_meV_per_atom": 0, "magnetic_order": "none"}, "notes_on_the_results": {"notes": ["Relaxing moves the nearest atoms: 4 C by 0.17 Å outwards.", "A learned potential (PET-OMat) gave DFT its first guess, and found no other low minimum by pushing the atoms around this vacancy."]}, "run_times": {"this_property": ["The learned potential PET-OMat, relaxations of a supercell with a vacancy (63 atoms, 1 defect position): 95 s on 16 vCPUs (AMD EPYC).", "r²SCAN relaxation in a fixed cell, 2 runs (3×3×3 k-mesh, 5 steps): 65 s (64 atoms) and 78 s (63 atoms) on 16 vCPUs (Intel Xeon).", "r²SCAN single point, 4 runs (63 atoms): from 59 s (3×3×3 k-mesh) to 3.4 min (192 k-points) on 16 vCPUs (Intel Xeon), summing to 8.4 min.", "r²SCAN single point, 2 runs (4 atoms): 9 s (432 k-points) and 32 s (3,072 k-points) on 4 vCPUs (Intel Xeon).", "Together these used 3.3 vCPU-hours.", "Its runs, timed or not, include those on the perfect crystal, but not any shared ones behind its element's energy."]}}